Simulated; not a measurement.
{"step": "CH2C(O)O* → CHC(O)O* + H*", "face": "Ir(100)", "about": "Part of a network of reactions for the thermal atomic layer deposition of Ir on itself. The slab was cut from the crystal at rev-vdW-DF2's lattice (a = 3.859 Å), and is 7.7 Å thick, with its lowest 60% of atoms held. In rev-vdW-DF2 its surface energy is 22% above that of the lowest face that was tried, (111). In rev-vdW-DF2's tests of this slab with Cl, CO and an adatom, a finer k-mesh than the energies' moved an energy of adsorption by up to 0.009 eV (0.5%), a wider cell (where the site was the same) by 0.02 eV (0.9%), and more held layers by 0.06 eV (3.3%), where the percentages are of those energies' mean size. This face is as it was cut. A real clean Ir(100) takes on a denser, nearly hexagonal top layer, which many adsorbates undo, and which wasn't calculated.", "method": "Plane-wave PAW DFT in our DFT code. rev-vdW-DF2 made the structures and vibrations, from starts that learned potentials proposed, and r²SCAN+rVV10, optB88-vdW and RPBE are single points on those structures. optB88-vdW is close kin to rev-vdW-DF2, so their agreement shows little, and RPBE has no dispersion, so it binds large fragments too weakly. A star marks what is adsorbed. Each fragment is alone in its cell on a clean face, where a film that grows is crowded and rough. Energies are electronic, with no zero-point energy unless they say so. The slab is Ir80, with its lowest 48 atoms held, in a cell of 1.19 nm² by 25 Å, with a dipole correction. Its k-mesh is 2×2 shifted for structures and 3×3 shifted for energies, which are extrapolated from a Gaussian smearing of 0.2 eV. Each energy had a search for lower electronic states. rev-vdW-DF2's also tested for a magnet, and the other methods have spin only where it found one. Wavenumbers are with the slab held still, so by the reduced mass the stretch of a bond to one of its atoms is too low, by up to about half where that atom is much the lighter. Reactants and products are each at their lowest found, and apart, from runs that aren't among those timed here. Atoms count as bonded within 1.22 times the sum of their covalent radii plus 0.1 Å, and hollows of different stacking aren't told apart.", "search": "The learned potential PET-MAD began 18 scans and 40 guesses with the bonds half made, and refined the lowest, which it also tried at 24 other places. Another learned potential climbed from 32 copies of the lowest tops. DFT tried 2 of the lowest paths, and a lower one may exist. Moves between sites and conformers are taken to be faster than the step. One calculator jumped between all these structures, which is the likely cause of any warning on its trajectory's energy.", "known_errors": ["Against 15 barriers of small molecules on Ru, Rh, Ir and NiAl, derived from measurements (three are those of functionals that match molecular beams, one of them RPBE), the mean absolute error was 0.41 eV (46% of the mean size) in rev-vdW-DF2, 0.50 (55%) in r²SCAN+rVV10, 0.35 (39%) in optB88-vdW and 0.16 (18%) in RPBE. On average rev-vdW-DF2 put the 7 from the gas 0.56 eV (77%) too low, the 5 splittings on the surface 0.29 eV (31%) too low and the 3 recombinations 0.28 eV (22%) too high. In rev-vdW-DF2, 29 differences between them of over 0.2 eV (0.87 on average) were 58% off, and 86% had the right sign. So rev-vdW-DF2 missed our pass mark (0.2 eV and 25%, with differences under 50% off and 85% right in sign). RPBE met it. Trends between faces are barely tested. No measured case had a halogen, a precursor or a large ligand, or was on Mo or a silicide.", "A random 162 steps were searched again on PET-MAD alone, about three times as hard and from another seed. In rev-vdW-DF2 its top was over 0.1 eV lower (about 14% of a typical barrier) in 24, and that much higher in 11. Only 10 of the lower ones were converged saddles that lead to the products, and those were at most 0.5 eV lower.", "As a test of the program alone, VASP made r²SCAN+rVV10 single points on the same structures for 1099 steps of smaller fragments without spin. Its barriers differed from our DFT code's by a mean 0.004 eV (0.6% of their mean size), and by at most 0.03."], "outcome": "The top is a saddle that was converged on DFT's forces, with a negative curvature along its mode. DFT relaxations from its two sides gave the structures before and after it. Those could stop at 0.05 eV/Å, so either may be a shelf and no true minimum.", "top_above_the_reactants_eV": {"rev-vdW-DF2": 0.53, "r²SCAN+rVV10": 0.57, "optB88-vdW": 0.58, "RPBE": 0.39, "range": "0.19 eV, 37% of their mean size (0.05 eV without RPBE)"}, "reaction_energy_eV": {"rev-vdW-DF2": -0.22, "r²SCAN+rVV10": -0.23, "optB88-vdW": -0.17, "RPBE": -0.34, "range": "0.17 eV, 71% of their mean size (0.06 eV without RPBE)", "signs": "agree"}, "rates": {"about": "By transition-state theory, at kT/h over the highest in free energy of the top and the two sides, with no tunnelling, diffusion or count of equivalent paths. Where two fragments meet, a constant is per site, and is to be multiplied by both coverages. The adsorbate's atoms vibrate harmonically on a rigid slab, with imaginary modes and those under 50 cm⁻¹ raised to that, which understates the entropy of what is loosely bound.", "°C": [200, 300, 400], "forward": {"rev-vdW-DF2_zero_point_change_to_the_top_eV": -0.14, "rev-vdW-DF2_prefactor_over_the_top_at_300_°C_per_s": "2.3e+13", "log10_rate_constant_per_s": {"rev-vdW-DF2": [9.1, 9.9, 10.5], "r²SCAN+rVV10": [8.7, 9.6, 10.2], "optB88-vdW": [8.6, 9.5, 10.1], "RPBE": [10.7, 11.2, 11.6], "range": [2.1, 1.7, 1.5], "range_without_RPBE": [0.5, 0.4, 0.4]}}, "backward": {"rev-vdW-DF2_zero_point_change_to_the_top_eV": 0.0, "rev-vdW-DF2_prefactor_over_the_top_at_300_°C_per_s": "8.1e+12", "log10_rate_constant_per_s": {"rev-vdW-DF2": [4.9, 6.3, 7.3], "r²SCAN+rVV10": [4.4, 5.9, 7.0], "optB88-vdW": [4.8, 6.3, 7.3], "RPBE": [5.1, 6.5, 7.5], "range": [0.7, 0.6, 0.5], "range_without_RPBE": [0.5, 0.4, 0.3]}}}, "in_rev-vdW-DF2": {"apart": {"CH2C(O)O*": "C to 1 Ir; O to 1 Ir; O to 2 Ir", "CHC(O)O*": "C to 2 Ir; O to 2 Ir", "H*": "H to 2 Ir"}, "along_the_path": {"before": {"eV_against_the_top_on_the_structures_mesh": -0.04, "parting_C1–H3_Å": 1.23, "bonded": "C to 2 Ir; H to 1 Ir; O to 2 Ir"}, "top": {"eV_against_the_top_on_the_structures_mesh": 0.0, "parting_C1–H3_Å": 1.45, "bonded": "C to 2 Ir; H to 1 Ir; O to 2 Ir"}, "after": {"eV_against_the_top_on_the_structures_mesh": -0.71, "parting_C1–H3_Å": 2.86, "bonded": "C to 2 Ir; H to 2 Ir; O to 2 Ir"}}, "at_the_top": {"bonds_to_the_slab_Å": {"C1–Ir(s)": [2.09, 2.22], "H3–Ir(s)": [1.67], "O6–Ir(s)": [2.12, 2.12]}, "own_bonds_Å": {"C1–H2": 1.1, "C1–C4": 1.5, "C4–O5": 1.2, "C4–O6": 1.41}, "bader_charge_e": -0.68, "bader_charges_e": {"C1": -0.25, "H2": 0.09, "H3": 0.04, "C4": 1.46, "O5": -1.07, "O6": -0.95}, "work_function_eV": {"clean": 5.81, "with_it": 6.04}, "d_band_centre_of_the_bonded_atoms_when_clean_eV": -2.02, "largest_move_of_a_slab_atom_Å": 0.13, "wavenumbers_cm-1": "654i 65 150 263 296 336 367 476 614 654 737 769 994 1039 1164 1729 1902 3009", "structure_Å": "C1 0.00 0.00 1.70; H2 -0.81 -0.16 2.42; H3 -0.18 1.43 1.77; C4 1.32 -0.17 2.39; O5 1.46 -0.53 3.53; O6 2.46 0.08 1.61; Ir(s) -0.20 1.52 0.10; Ir(s) -0.19 -1.29 0.06; Ir(s) 2.57 1.53 0.06; Ir(s) 2.59 -1.35 0.05"}}, "run_times": ["a search for a fragment's poses with the learned potential PET-MAD (86 atoms): 706 s on 16 vCPUs (Intel Xeon).", "a search for a step's saddles with the learned potential PET-MAD (86 atoms): 1,043 s on 16 vCPUs (Intel Xeon).", "rev-vdW-DF2 search for a saddle and its ends in our DFT code, with the learned potential PET-MAD choosing the steps (86 atoms): 886 s on 16 vCPUs (Intel Xeon).", "rev-vdW-DF2 relaxation of a slab in our DFT code (80 atoms): 58 s on 16 vCPUs (Intel Xeon).", "rev-vdW-DF2 single point on a slab in our DFT code, with a search for lower electronic states, 3 runs (80 to 86 atoms): 29 to 817 s each on 16 vCPUs (AMD EPYC, Intel Xeon).", "r²SCAN+rVV10 single point on a slab in our DFT code, with a search for lower electronic states, 2 runs (80 to 86 atoms): 193 to 519 s each on 16 vCPUs (AMD EPYC, Intel Xeon).", "optB88-vdW single point on a slab in our DFT code, with a search for lower electronic states, 2 runs (80 to 86 atoms): 49 to 101 s each on 16 vCPUs (AMD EPYC).", "RPBE single point on a slab in our DFT code, with a search for lower electronic states, 2 runs (80 to 86 atoms): 56 to 109 s each on 16 vCPUs (AMD EPYC, Intel Xeon).", "searches for saddles and their ends with a learned potential, and not DFT (86 atoms): 26 s on one shared H100.", "rev-vdW-DF2 force constants of an adsorbate by finite differences in our DFT code (86 atoms): 2,586 s on 16 vCPUs (Intel Xeon)."]}